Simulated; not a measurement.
{"formula": "RbPbP", "space_group": "P3m1", "property": "relaxed structure and formation energy", "method": {"name": "r²SCAN+rVV10", "program": "dft"}, "notes": ["A learned potential took the relaxation's first steps, and DFT finished it. No distortion of lower symmetry was looked for, except any that an order of spins or orbitals brings, so the crystal may be unstable against one.", "The values with spin–orbit coupling rest on a further run, with no atom moved. All the others leave it out. In our tests on four compounds of Pb, formation energies lay 0.12 eV per atom below measured enthalpies on average without the coupling, and 0.03 below with it.", "The hull is built from a list of measured and predicted phases of these elements, in the same method. Most of those were relaxed by a learned potential and then loosely by DFT, which in a few left the potential's cell as it was.", "Without spin–orbit coupling, which lowers free atoms of Tl, Pb, Bi and Po, the cohesive energy is too high.", "The formation energy is relative to bcc Rb, fcc Pb and black P (measured enthalpies usually start from red P or else from white P, which lies higher).", "Our list of phases has no other structure of this formula, so none was compared.", "With spin–orbit coupling a gap in r²SCAN+rVV10 is usually too narrow, so it needn't be nearer the real one than the gap without."], "caution": "Some of these results are doubtful; see the notes after them.", "structure": {"cell": {"a": 4.173, "c": 6.526}, "sites": [["Rb", "1a", 0, 0, 0], ["Pb", "1b", "1/3", "2/3", 0.4598], ["P", "1c", "2/3", "1/3", 0.6599]], "relaxed_in": "r²SCAN+rVV10", "before_relaxation": {"source": "a calculated one from the Alexandria database", "space_group": "P3m1", "cell": {"a": 4.242, "c": 6.65}, "sites": [["Rb", "1a", 0, 0, 0], ["Pb", "1b", "1/3", "2/3", 0.4708], ["P", "1c", "2/3", "1/3", 0.6679]]}}, "values": {"formation_energy_eV_per_atom": -0.373, "energy_above_hull_meV_per_atom": 34, "cohesive_energy_eV_per_atom": 2.87, "band_gap_eV": 0.71, "gap_is_direct": false, "least_direct_gap_eV": 0.84, "density_g_per_cm3": 5.46, "volume_Å3_per_atom": 32.8, "magnetic_order": "none", "formation_energy_with_spin_orbit_eV_per_atom": -0.351, "band_gap_with_spin_orbit_eV": 0.58, "least_direct_gap_with_spin_orbit_eV": 0.66, "dimensions_of_bonding": 3, "is_polar": true, "nearest_neighbours_Å": {"Pb–P": 2.74, "Rb–P": 3.28}, "neighbours": {"Rb": "3 P at 3.28 Å [RbP₃, with angles of 79°]", "Pb": "3 P at 2.74 Å [PbP₃ trigonal pyramid]", "P": "3 Pb at 2.74 Å and 3 Rb at 3.28 Å [PPb₃Rb₃ octahedron, angles 79 to 99°]"}, "shortest_distances_of_other_pairs_Å": {"Rb–Pb": 3.85}, "lowest_mixture_of_other_formulas": [{"formula": "Rb2P3", "space_group": "Fmmm", "share_of_atoms": 0.556, "formation_energy_eV_per_atom": -0.567, "structure_is_from": "the Materials Project"}, {"formula": "Rb4Pb9", "space_group": "P2_1/m", "share_of_atoms": 0.361, "formation_energy_eV_per_atom": -0.254, "structure_is_from": "the Materials Project"}, {"formula": "Pb", "share_of_atoms": 0.083}], "energy_above_that_mixture_meV_per_atom": 34}, "notes_on_the_results": {"notes": ["Through its 3 P, Pb shares corners with 6 Pb (Pb–P–Pb 99°). That count leaves out Rb.", "The strongest bonds, judged by their lengths, form a three-dimensional network only if contacts that aren't among the listed neighbours are counted too, of which the shortest is Rb–Pb at 3.85 Å.", "No moments survive from a start with parallel spins.", "The band gap is indirect, from a point near k = (0.06, 0.04, 0.49) to A. At their nearest, the two edges' k-points lie 0.15 Å⁻¹ apart. The least direct gap lies at a point near k = (0.01, 0.01, 0.5). Here k is in the reciprocal axes of the conventional cell.", "Spin–orbit coupling changes the gap by at most a third, and on average narrows the direct gaps by under a third of the least one, so the bands are taken not to be inverted by it.", "Spin–orbit coupling narrows the gap in r²SCAN+rVV10 little, if at all. In our tests on such compounds of Pb, Bi or Po, that gap was typically 20 to 30% narrower than HSE06's, which may itself be too wide."], "on_the_method": {"known_error": "On compounds with a large volume per atom in our tests, it missed measured formation enthalpies by 0.06 eV per atom and volumes by 1.7% on average. Its competing phases and elements may have used any of our builds. Put on one zero, their energies agreed within 0.13 meV per atom in nine of ten, but about one magnetic run in fifty ended in another state."}}, "run_times": {"relaxation_and_ground_state": ["The learned potential PET-MAD, first guess at the structure, which DFT may not use (3 atoms): 20 s on 4 vCPUs (Intel Xeon).", "r²SCAN+rVV10 single point, 3 runs (3 atoms): from 7 s (450 k-points) to 12 s (144 k-points, spin-polarised) on 4 vCPUs (Intel Xeon), summing to 26 s.", "r²SCAN+rVV10 relaxation (3 atoms, 240 k-points, 6 steps): 12 s on 4 vCPUs (Intel Xeon).", "r²SCAN+rVV10 single point with band energies, 4 runs (3 atoms, 288 k-points): from 9 s (bands at 21 k-points) to 18 s (bands at 42 k-points) on 4 vCPUs (Intel Xeon), summing to 54 s.", "r²SCAN+rVV10+SOC single point with band energies (3 atoms, 144 k-points, bands at 11 k-points): 13 s on 4 vCPUs (Intel Xeon).", "r²SCAN+rVV10+SOC single point with band energies (3 atoms, 144 k-points, with a search for the band edges over many further k-points): 3 s on 16 vCPUs (AMD EPYC).", "Together these used 9.1 vCPU-minutes."]}}